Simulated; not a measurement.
{"formula": "InGa3P4", "space_group": "P-43m", "property": "Seebeck coefficient against doping and temperature", "of": {"carriers": "electrons"}, "method": {"name": "Boltzmann equation at a constant relaxation time, on r²SCAN's bands with spin–orbit coupling", "program": "The DFT code and BoltzTraP2 26.3.1"}, "notes": ["BoltzTraP2 interpolated the bands from 163 k-points that symmetry leaves distinct, and misses further points near the edges by about 1 meV.", "Each mass is that of one parabolic band with as many electrons and the same conductivity or Seebeck coefficient.", "While one sign of carrier conducts, the coefficient depends on how the relaxation time changes with energy, and not on its length. The second set of values has scattering in proportion to the density of states, which in doped crystals missed measurements by more, nearly always falling short, and sometimes had the wrong sign.", "Doping only moves the Fermi level in the static crystal's bands, which is crude at 10²¹ per cm³. Phonon drag and polarons are left out, and whether the crystal can be so doped or so heated isn't calculated.", "The remaining notes are on the crystal's structure and ground state.", "The gap in r²SCAN is typically 20 to 30% too narrow, by our tests."], "caution": "Some of these results are doubtful; see the notes after them.", "values": {"net_doping_per_cm3": [1e+18, 1e+19, 1e+20, 1e+21], "seebeck_coefficient_microvolt_per_K": {"300 K": [-268, -118, -92, -52], "600 K": [-442, -273, -182, -100], "900 K": [-597, -408, -259, -139]}, "seebeck_coefficient_with_scattering_by_density_of_states_microvolt_per_K": {"300 K": [-204, -47, 1, -21], "600 K": [-304, -122, -9, -31], "900 K": [-397, -206, -56, -39]}, "conductivity_over_relaxation_time_1e18_per_ohm_m_s": {"300 K": [0.15, 1.3, 9.5, 71], "600 K": [0.12, 1.1, 8.8, 69], "900 K": [0.092, 0.9, 8.1, 67]}, "undoped_seebeck_coefficient_microvolt_per_K": {"900 K": -272}, "undoped_seebeck_coefficient_with_scattering_by_density_of_states_microvolt_per_K": {"900 K": -790}, "undoped_conductivity_over_relaxation_time_1e18_per_ohm_m_s": {"900 K": 0.00039}, "undoped_carriers_of_each_sign_per_cm3": {"900 K": 2700000000000000.0}, "fermi_level_above_the_conduction_band_bottom_eV": {"300 K": [-0.01, 0.08, 0.23, 0.43], "600 K": [-0.1, 0.03, 0.19, 0.42], "900 K": [-0.25, -0.07, 0.13, 0.4]}, "conductivity_mass_in_electron_masses": {"300 K": [0.18, 0.21, 0.3, 0.4], "600 K": [0.24, 0.26, 0.32, 0.41], "900 K": [0.3, 0.31, 0.35, 0.42]}, "seebeck_mass_in_electron_masses": {"300 K": [0.17, 0.2, 0.71, 1.8], "600 K": [0.33, 0.41, 0.89, 1.8], "900 K": [0.74, 0.8, 1.1, 1.8]}, "highest_power_factor_over_relaxation_time_1e10_W_per_m_K2_s": {"300 K": 20, "600 K": 69, "900 K": 130}, "doping_at_that_power_factor_per_cm3": {"300 K": 7e+20, "600 K": 1e+21, "900 K": 1e+21}, "seebeck_coefficient_at_that_power_factor_microvolt_per_K": {"300 K": -64, "600 K": -100, "900 K": -139}, "with_a_coefficient_of_at_least_100_microvolt_per_K": {"highest_power_factor_over_relaxation_time_1e10_W_per_m_K2_s": {"300 K": 6.2}, "doping_at_that_power_factor_per_cm3": {"300 K": 6e+19}, "seebeck_coefficient_at_that_power_factor_microvolt_per_K": {"300 K": -100}}, "gap_of_these_bands_eV": 1.57}, "structure": {"cell": {"a": 5.566}, "sites": [["In", "1a", 0, 0, 0], ["Ga", "3c", 0, 0.5, 0.5], ["P", "4e", 0.2602, 0.2602, 0.2602]], "relaxed_in": "r²SCAN", "starting_structure": "an ordered model of a disordered alloy, made by putting other elements into a structure from the Materials Project or the Crystallography Open Database and relaxing it with the learned potential PET-OMat"}, "ground_state": {"method": "r²SCAN", "program": "dft", "energy_above_hull_meV_per_atom": 25, "magnetic_order": "none"}, "notes_on_the_results": {"notes": ["The bands have a gap of 1.57 eV, against a gap of 1.60 eV without spin–orbit coupling.", "Within 0.3 eV of their bottom, the conduction bands have minima at Γ (one valley) and at R (one valley, shared by 3 bands, 0.17 eV higher). Valleys with a barrier of under 15 meV between them count as one.", "The undoped values hang on the gap, and the coefficient above all on the assumption that electrons and holes have the same relaxation time. At 900 K they hold only for a perfect crystal, since a real one's defects can outnumber so few carriers. At 900 K the coefficient can be tens of μV/K off, since the sums count no state over 18 kT from the Fermi level. At 300 and 600 K the gap is too wide for the sums to give them.", "The highest power factor is sought among the dopings of 10¹⁷ to 10²¹ per cm³ that give the coefficient the carriers' own sign, and leave the Fermi level within 0.5 eV of the gap. At 600 and 900 K it is still rising at one of those limits. At 300 K its coefficient is under 100 μV/K in size, so the carriers' own conduction of heat would leave a poor thermoelectric."], "on_the_method": {"known_error": "In our only tests with gaps over 1 eV in r²SCAN, on three oxides and TiCoSb, whose gaps reach 2.2 eV, it fell short of all 14 measured coefficients, typically by a third."}}, "run_times": {"this_property": ["r²SCAN+SOC single point with band energies (8 atoms, 54 k-points, bands at 19 k-points): 20 s on 4 vCPUs (AMD EPYC).", "r²SCAN+SOC single point with band energies, 3 runs (8 atoms, 54 k-points): from 7 s (bands at 23 k-points) to 21 s (bands at 82 k-points) on 16 vCPUs (AMD EPYC), summing to 41 s.", "BoltzTraP2, band interpolation and Boltzmann transport (8 atoms, 20 bands, 163 irreducible k-points): 18 s on 4 vCPUs (AMD EPYC).", "BoltzTraP2, band interpolation and search for valleys (8 atoms, 20 bands, 163 irreducible k-points): 10 s on 4 vCPUs (Intel Xeon).", "Together these used 14 vCPU-minutes."]}}